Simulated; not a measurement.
{"formula": "PmH2Br", "space_group": "P-3m1", "property": "refractive index and optical absorption", "method": {"name": "r²SCAN+rVV10 by independent particles, moved to HSE06's gap, without excitons, local fields, phonons or spin–orbit coupling", "program": "our DFT code", "known_error": "We have no test with 4f electrons held in the core, and in our tests on 54 other crystals with direct gaps over 1.2 eV, it missed the refractive index measured below the gap by 3% on average."}, "notes": ["Local fields would lower the index and the absorption most for light polarised perpendicular to its layers. In our tests on four layered semiconductors, that index less the one within the layers was 0.2 to 0.6 too high, so a large birefringence may be half the real one, and a small one many times too small or of the wrong sign. The 4f electrons of Pm are held in the core, so every transition from or to them is missing, and the real crystal can absorb light below these onsets.", "The onsets share the error of HSE06's gap. In our tests on six semiconductors with 4f electrons in the core, HSE06's gap was narrower than the measured one, mostly an edge of absorption, by 0.35 eV on average and by up to 0.6.", "The remaining notes are on the crystal's structure and ground state.", "Pm is calculated as trivalent, with its 4f electrons held in the core, so their moment and levels are left out. Its PAW file is pslibrary's, regenerated with an added f projector that was set by agreement with VASP.", "The gap in r²SCAN+rVV10 is usually too narrow, but the 4f levels that are left out, above all Pr's and Tb's, can really lie inside a wide gap, and make the real one narrower still."], "structure": {"cell": {"a": 3.877, "c": 10.442}, "sites": [["Pm", "2d", "1/3", "2/3", 0.1593], ["H", "2c", 0, 0, 0.1389], ["H", "2d", "1/3", "2/3", 0.9384], ["Br", "2d", "1/3", "2/3", 0.6523]], "relaxed_in": "r²SCAN+rVV10", "starting_structure": "a calculated one from the Alexandria database"}, "values": {"refractive_index_at_long_wavelengths": 2.25, "electronic_permittivity": 5.07, "refractive_index_at_589_nm": 2.41, "refractive_index_at_589_nm_by_polarisation": {"across c": 2.5, "along c": 2.23}, "birefringence_at_long_wavelengths": 0.165, "birefringence_at_589_nm": 0.277, "abbe_number": null, "onset_of_direct_absorption_at_1_per_μm_eV": 2.68, "onset_above_band_gap_eV": 0.24, "onset_of_direct_absorption_at_10_per_μm_eV": 2.68, "direct_absorption_at_589_nm_per_μm": 0, "efficiency_of_an_ideal_solar_cell_0.5_μm_thick_by_direct_absorption_percent": 8.3}, "ground_state": {"method": "r²SCAN+rVV10", "program": "our DFT code", "energy_above_hull_meV_per_atom": 0, "magnetic_order_without_4f_moments": "none"}, "notes_on_the_results": {"notes": ["Every transition is moved up by 0.42 eV, which makes the least direct gap 2.68 eV, as in HSE06. The band gap in HSE06 is 2.44 eV, and without phonons nothing is absorbed between the two.", "The transition across r²SCAN+rVV10's least direct gap, at Γ, is allowed: its Kane energy 2|p|²/m is 10.73 eV, as a mean over polarisations (16 across c and 0.00 along c). That is summed over the 2 transitions within about 0.03 eV of the lowest.", "Some polarisation reaches 1 per μm at 2.68 eV, and at 2.84 eV all of them do, a spread of 0.16 eV. By axis, it is first reached at 2.68 eV across c and 2.84 eV along c.", "Up to 10 eV, the mean ε₂, smoothed by 0.1 eV, has peaks of 1.9 at 2.8 eV, 5.1 at 5.6 eV and 7.7 at 7.7 eV.", "The mean index rises by 0.3081 from 656 to 486 nm, for an Abbe number of 4.6, which doesn't count, since the crystal absorbs at or near those wavelengths.", "Sunlight (AM1.5G) offers 7.0 mA/cm² above the band gap of 2.44 eV, of which a film 500 nm thick on a mirror, with no reflection at its front, absorbs 4.2 by direct transitions. With only the radiative loss of a perfect absorber with that gap, a film's efficiency would be 8.3%."]}, "run_times": {"this_property": ["Our DFT code, HSE06 single point with band energies (8 atoms, 72 k-points, bands at 1 k-point): 10 s on 16 vCPUs (AMD EPYC).", "Our DFT code, r²SCAN+rVV10 single point with independent-particle optics (8 atoms, 144 k-points, 58 bands, k·p interpolation between the k-points): 46 s on 4 vCPUs (Intel Xeon).", "Our DFT code, r²SCAN+rVV10 single point with independent-particle optics (8 atoms, 144 k-points, 1 k-point for the optics, 23 empty bands): 22 s on 4 vCPUs (Intel Xeon).", "Together these used 7.2 vCPU-minutes."]}}